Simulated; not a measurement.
{"fragment": "CHNH2", "formula": "CH3N", "face": "Al₃Ti(110)", "about": "Part of a network of reactions for the thermal atomic layer deposition of Al3Ti on itself. The slab was cut from the crystal at rev-vdW-DF2's lattice (a = 3.833, c = 8.610 Å), and is 8.1 Å thick, with its lowest 57% of atoms held and Al outermost. In rev-vdW-DF2 it had the lowest surface energy of 23 endings of 9 low-index faces that aren't polar, each in its smallest cell, at chemical potentials midway between those of the film's equilibria with its two neighbouring solids. In rev-vdW-DF2's tests of this slab with Cl, CO and an adatom, a finer k-mesh than the energies' moved an energy of adsorption by up to 0.03 eV (1.9%), a wider cell (where the site was the same) by 0.007 eV (0.5%), and more held layers by 0.07 eV (4.5%), where the percentages are of those energies' mean size.", "method": "Plane-wave PAW DFT. rev-vdW-DF2 made the structures and vibrations, from starts that learned potentials proposed, and r²SCAN+rVV10, optB88-vdW and RPBE are single points on those structures. optB88-vdW is close kin to rev-vdW-DF2, so their agreement shows little, and RPBE has no dispersion, so it binds large fragments too weakly. A star marks what is adsorbed. Each fragment is alone in its cell on a clean face, where a film that grows is crowded and rough. Energies are electronic, with no zero-point energy unless they say so. The slab is Al66Ti18, with its lowest 48 atoms held, in a cell of 1.40 nm² by 25 Å, with a dipole correction. Its k-mesh is 2×2 shifted for structures and 3×3 shifted for energies, which are extrapolated from a Gaussian smearing of 0.2 eV. Each energy had a search for lower electronic states. rev-vdW-DF2's also tested for a magnet, and the other methods have spin only where it found one. Free molecules and solids were relaxed in rev-vdW-DF2 too, in cells and meshes of their own, and each method has one cutoff for them and the slab. Atoms count as bonded within 1.22 times the sum of their covalent radii plus 0.1 Å, and hollows of different stacking aren't told apart. Wavenumbers are with the slab held still, so by the reduced mass the stretch of a bond to one of its atoms is too low, by up to about half where that atom is much the lighter.", "search": "The learned potential PET-MAD relaxed 40 starts, which were made by docking it at random sites. It then tried 16 changes to the lowest. Another learned potential relaxed 96 more starts. DFT relaxed 2 of the proposed structures.", "known_errors": ["Against 9 binding energies of H, O and small molecules on Ru, Rh and Ir, derived from measurements, the mean absolute error was 0.33 eV (29% of the mean size) in rev-vdW-DF2, 0.49 (43%) in r²SCAN+rVV10, 0.33 (29%) in optB88-vdW and 0.29 (25%) in RPBE. In rev-vdW-DF2, all of them were too strong. RPBE's error is mostly that of NH₃ and two alkanes, which it binds too weakly or not at all. In rev-vdW-DF2, 7 differences between them of over 0.2 eV (0.61 on average) were 25% off, and 100% had the right sign. So rev-vdW-DF2 missed our pass mark (0.2 eV and 25%, with differences under 50% off and 85% right in sign). Trends between faces are barely tested. No measured case had a halogen, a precursor or a large ligand, or was on Mo or a compound.", "A random 75 early fragments were searched again, about three times as hard and from another seed. In rev-vdW-DF2 that found a state over 0.1 eV lower (3% of a mean formation energy) in 6 of them, by at most 0.8 eV. The larger ones among them had had about 50 to 65 starts on PET-MAD, where later ones have 112."], "formation_energy_eV": {"reaction": "CH4(g) + NH3(g) → CHNH2* + 2 H2(g)", "rev-vdW-DF2": 1.38, "r²SCAN+rVV10": 1.54, "optB88-vdW": 1.33, "RPBE": 2.16, "range": "0.83 eV, 52% of their mean size (0.21 eV without RPBE)", "signs": "agree"}, "in_rev-vdW-DF2": {"bonded": "C to 2 Al and 1 Ti; N to 1 Al", "bonds_to_the_slab_Å": {"C1–Al(s)": [1.98, 2.38], "C1–Ti(s)": [2.31], "N3–Al(s)": [1.95]}, "own_bonds_Å": {"C1–H2": 1.1, "C1–N3": 1.51, "N3–H4": 1.03, "N3–H5": 1.03}, "bader_charge_e": -1.41, "bader_charges_e": {"C1": -0.91, "H2": 0.0, "N3": -1.22, "H4": 0.36, "H5": 0.36}, "work_function_eV": {"clean": 4.3, "with_it": 3.86}, "d_band_centre_of_the_bonded_atoms_when_clean_eV": 1.23, "largest_move_of_a_slab_atom_Å": 0.21, "poses_and_their_eV_above_it_on_the_structures_mesh": [["C to 2 Al and 1 Ti; N to 1 Al", 0.0], ["C to 2 Al; N to 1 Ti", 0.07]], "structure_Å": "C1 0.00 0.00 0.95; H2 -0.59 -0.70 1.56; N3 1.18 0.51 1.75; H4 0.93 1.10 2.55; H5 1.78 -0.26 2.08; Ti(s) 0.30 -0.93 -1.14; Al(s) 1.82 1.25 0.05; Al(s) -1.19 1.32 0.09"}, "run_times": ["a search for a fragment's poses with the learned potential PET-MAD (89 atoms): 235 s on 16 vCPUs (AMD EPYC).", "relaxations with a learned potential, and not DFT (89 atoms): 12 s on one shared H100.", "rev-vdW-DF2 relaxation of a slab, 3 runs (84 to 89 atoms): 22 to 145 s each on 16 vCPUs (AMD EPYC, Intel Xeon).", "rev-vdW-DF2 single point on a slab, with a search for lower electronic states, 4 runs (84 to 89 atoms): 16 to 228 s each on 16 vCPUs (AMD EPYC).", "r²SCAN+rVV10 single point on a slab, with a search for lower electronic states, 2 runs (84 to 89 atoms): 87 to 300 s each on 16 vCPUs (AMD EPYC, Intel Xeon).", "optB88-vdW single point on a slab, with a search for lower electronic states, 2 runs (84 to 89 atoms): 23 to 44 s each on 16 vCPUs (AMD EPYC).", "RPBE single point on a slab, with a search for lower electronic states, 2 runs (84 to 89 atoms): 21 to 84 s each on 16 vCPUs (AMD EPYC, Intel Xeon).", "rev-vdW-DF2 force constants of an adsorbate by finite differences in the DFT code (89 atoms): 1,066 s on 16 vCPUs (Intel Xeon)."]}